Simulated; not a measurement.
{"property": "capture of carriers at a defect's level", "host": "silicon", "formula": "Si", "space_group": "Fd-3m", "defect": "Pt on a site of Si next to an interstitial F", "symbol": "Pt_Si–F_i", "level": "(0/-1)", "method": "Every value is calculated by DFT, and not measured, in our plane-wave PAW DFT code. Each is under its method's name: the screened hybrid HSE06; DD-r²SCAN, which is r²SCAN with a share of 1/ε∞ = 0.089 of unscreened exact exchange; the middle-range hybrid HISS; or plain r²SCAN, whose gap is too narrow. The cell has 216 sites, on r²SCAN's lattice, with a shifted 2×2×2 k-mesh and smooth cutoffs centred on 510 eV (HSE06 and HISS) and 570 eV (DD-r²SCAN and r²SCAN). Each charge's start came from a search of many sites, shapes and spins in r²SCAN and HSE06, on an earlier build. HSE06 relaxed those starts. To find two states that a downhill path joins, one charge's structure is then given the other charge and relaxed. Each method relaxed both states at those spins, and followed each along the line through the minima, with closed shells kept unpolarised. Lower electronic states were searched for at both minima's structures, and not at the other points. The points take a looser SCF tolerance than the default, which moved a test's energy by under 0.2 meV. Where the carrier leaves its orbital on the defect, the difference of the two curves is extended as a straight line. Levels have Kumagai and Oba's correction (Phys. Rev. B 89, 195205), and count from that method's own band edges. Cross-sections follow Alkauskas, Yan and Van de Walle (Phys. Rev. B 90, 075202), on each method's anharmonic curves. All take HSE06's electron–phonon coupling with the bands within 26 meV of the edge, uncorrected for the cell's charge, and a point charge's Sommerfeld factor at HSE06's harmonic mean mass. That analysis is by our own code. There is no spin–orbit coupling, dispersion term, vibrational entropy or narrowing of the gap by vibrations.", "lab_check": {"result": "This kind missed most of the marks that were set before it was compared with measurements. Only its levels passed. The figures are HSE06's, mostly for Si, Ge and GaN, and no gate oxide or silicon nitride was checked.", "levels": "Passed in HSE06 and DD-r²SCAN, and missed in the other two. 55 of 57 were found, and missed by 0.13 eV on average (10% of the gap), and by up to 0.67. DD-r²SCAN's missed by 0.13, HISS's by 0.18 and r²SCAN's by 0.28. Differences within a host missed by 0.14 eV, which is 90% of their mean size, though those over 0.2 eV had the right sign in 93% of pairs. The only three in oxides (Ga₂O₃ and ZnO) were all about 0.4 eV too shallow (34 to 71% of their depth). HSE06's gaps of GaN and AlN are 8% too narrow, and the other hybrids' 5 to 16% too wide. Oxides' gaps may be further off.", "relaxation_energies": "Missed. 20 were too large by 0.17 eV on average (53% of the measured mean), as an offset and not a factor, and the other hybrids' were larger still. In GaN about 0.07 eV of that comes from how the measured ones are defined. Changes within a host were good to 28%, and those over 0.1 eV had the right sign in 96% of pairs. Ten phonon energies were 37% too low, largely as they leave out the ions beyond the cell.", "light": "Missed. All 16 energies were too low, by 0.45 eV on average (17%; DD-r²SCAN's missed by 12% and HISS's by 11%) and by up to 1.3 in ZnO, though changes over 0.2 eV within a host all had the right sign. Ten widths in GaN were within 11% on average, but their order was unreliable.", "cross_sections": "Missed badly. 30 of 44 got a value. The 16 that release under three times their relaxation energy were off by a median factor of 10, and by up to 10⁵. The other 14 were off by a median factor of about 6,000, and by up to 10¹⁰ or more, nearly all too low, as were all 7 at attractive centres.", "barriers": "Missed. The cross-sections' own had a value for only 11, which missed by 0.02 eV on average, or as much as their size. Of the 16 classical barriers on the curves, 8 were under 0.1 eV, and the rest were 0.12 to 2.3 eV. So a high barrier or a small cross-section here doesn't show that the real capture is slow."}, "known_error": "A random sample, of 69 levels of 25 defects, was repeated in HSE06 in a cell about twice as large, at one k-point. In gaps over 2 eV the levels moved by 0.3% of the gap on average, the relaxation energies by 1.5% of their mean and the barriers by 5% of theirs. In narrower gaps those were 1.3%, 7% and 27%, the last mostly in a few cases. Cross-sections typically moved under twofold, but at worst by over 10⁵ (in Ge). By the later, fuller set of those repeats, about one in nine distances between the minima, and one in seven Huang–Rhys factors, moved by 10% or more. Searching 26 crossings in all coordinates changed their barriers by about 20% of their mean, and lowered 5 by over 0.1 eV. In a small cell, VASP's HSE06 repeated 172 sums of the two relaxation energies to 0.3% of their mean in the wider gaps, and to 0.5% in the narrower. In one more it ended in another electronic state, and was 55% higher. A barrier that rests on an extended curve is rough. Searching 61 defects again, with three times the random moves, found a lower state at 7 of their 183 stable charges (4%).", "definitions": "Q is the mass-weighted distance along the straight line from the higher charge's minimum (x = 0) to the lower's (x = 1). A charge's relaxation energy is its energy at the other's structure above its own minimum. Its phonon energy is from the cell's curvature along Q about that minimum, and its Huang–Rhys factor counts the phonons in its relaxation. A barrier on the curves is the least classical energy at which the two states meet, with the carrier at its band's edge. Tunnelling or a crossing off the line can make a real activation energy far lower, and a repulsive centre's field adds to it. Marcus's is (released − λ)²/4λ, for the mean relaxation energy λ, where the two are within twofold. A capture is inverted if it releases more than the final charge's relaxation energy. Light's energies are vertical ones, between the level and that band's edge. They're given where they lie in the gap and both charges keep the carrier on the defect, and don't show that it glows. A width is at half height, for a Gaussian. It takes one vibration along the line for all those in the cell, and so is narrower than they would give wherever soft and stiff ones both take part. A cross-section is for direct capture by many phonons alone, into one final structure, and is the coefficient over √(3kT/m), with the density-of-states mass. It leaves out capture through excited or hydrogen-like states, other vibrations, Auger capture and light, so a real one can be far larger. The carrier is taken to be in its band, though many oxides trap holes by themselves. A host's atom between the sites, with an empty site beside it, has sometimes just swung aside by about 1 Å, with its bonds whole. A small v is a vacancy.", "notes_with_values_in_HSE06_unless_they_name_another_method": ["Some of these results are doubtful; see the notes after them."], "band_gap_eV": {"HSE06": 1.14, "DD-r²SCAN": 1.15, "HISS": 1.42, "r²SCAN": 0.77}, "level_above_valence_band_eV": {"HSE06": 0.5, "DD-r²SCAN": 0.51, "HISS": 0.66, "r²SCAN": 0.35}, "distance_between_the_minima_u½Å": {"HSE06": 2.08, "DD-r²SCAN": 1.87, "HISS": 1.98, "r²SCAN": 1.69}, "longest_move_of_an_atom_Å": {"HSE06": 0.13, "DD-r²SCAN": 0.1, "HISS": 0.12, "r²SCAN": 0.1}, "states": [{"charge": 0, "net_spin_μB": 1, "structure_in_HSE06": "One Pt lies on a 4-fold site of Si, with 5 Si at 2.35 to 2.53 Å. One F lies between the sites, with 1 Si at 1.63 Å. One Si lies between the sites, with 3 Si at 2.27 to 2.36 Å, 1 F at 2.43 Å and 1 Pt at 2.53 Å. A 4-fold site of Si is empty, 3.61 Å from the Pt, 1.22 Å from the F and 1.22 Å from the Si.", "relaxation_energy_eV": {"HSE06": 0.13, "DD-r²SCAN": 0.12, "HISS": 0.15, "r²SCAN": 0.1}, "phonon_energy_meV": {"HSE06": 16, "DD-r²SCAN": 17, "HISS": 18, "r²SCAN": 17}, "Huang_Rhys_factor": {"HSE06": 7.9, "DD-r²SCAN": 6.8, "HISS": 8.2, "r²SCAN": 5.5}}, {"charge": -1, "net_spin_μB": 0, "structure_in_HSE06": "One Pt lies 0.33 Å from a 4-fold site of Si, with 5 Si at 2.33 to 2.51 Å. One F lies between the sites, with 1 Si at 1.63 Å. One Si lies between the sites, with 3 Si at 2.25 to 2.36 Å, 1 F at 2.41 Å and 1 Pt at 2.51 Å. A 4-fold site of Si is empty, 3.52 Å from the Pt, 1.30 Å from the F and 1.13 Å from the Si.", "relaxation_energy_eV": {"HSE06": 0.15, "DD-r²SCAN": 0.13, "HISS": 0.16, "r²SCAN": 0.11}, "phonon_energy_meV": {"HSE06": 17, "DD-r²SCAN": 18, "HISS": 19, "r²SCAN": 18}, "Huang_Rhys_factor": {"HSE06": 8.6, "DD-r²SCAN": 7.4, "HISS": 8.5, "r²SCAN": 6.1}}], "electron_capture": {"reaction": "Pt_Si–F_i(0) + e⁻ → Pt_Si–F_i(-1)", "centre": "neutral", "energy_released_eV": {"HSE06": 0.64, "DD-r²SCAN": 0.64, "HISS": 0.76, "r²SCAN": 0.43}, "barrier_rests_on_an_extended_curve_in": "HSE06, DD-r²SCAN, HISS and r²SCAN", "barrier_on_the_curves_eV": {"HSE06": 0.36, "DD-r²SCAN": 0.42, "HISS": 0.47, "r²SCAN": "0.2 to 0.4, by where the extension begins"}, "Marcus's_barrier_eV": {"HSE06": 0.45, "DD-r²SCAN": 0.52, "HISS": 0.6, "r²SCAN": 0.25}, "emitted_light_eV": {"HSE06": 0.49, "DD-r²SCAN": 0.5, "HISS": 0.6, "r²SCAN": 0.31}, "its_width_at_0_K_eV": {"HSE06": 0.12, "DD-r²SCAN": 0.12, "HISS": 0.13, "r²SCAN": 0.11}, "absorbed_light_that_frees_the_carrier_eV": {"HSE06": 0.76, "DD-r²SCAN": 0.76, "HISS": 0.91, "r²SCAN": 0.52}, "doubts_on_the_cross_section": "In HSE06 the capture releases over three times its relaxation energy, where one vibration gives far too little, and other routes usually take over.", "direct_multiphonon_cross_section_at_300_K_cm²": {"HSE06": 1.1e-20, "DD-r²SCAN": 1.6e-21, "HISS": 1.7e-22}, "its_range_among_the_hybrids_in_decades": 1.8, "in_HSE06": {"coupling_eV_per_u½Å": 0.0038, "coupling_taken_at": "Pt_Si–F_i(-1)", "Sommerfeld_factor_at_300_K": 1.0, "coefficient_at_300_K_cm³_per_s": 2.3e-13, "cross_section_cm²": {"150 K": 4.9e-24, "450 K": 4.2e-19}, "its_activation_energy_near_300_K_eV": 0.27}}, "hole_capture": {"reaction": "Pt_Si–F_i(-1) + h⁺ → Pt_Si–F_i(0)", "centre": "attractive", "energy_released_eV": {"HSE06": 0.5, "DD-r²SCAN": 0.51, "HISS": 0.66, "r²SCAN": 0.35}, "barrier_rests_on_an_extended_curve_in": "HSE06, DD-r²SCAN, HISS and r²SCAN", "barrier_on_the_curves_eV": {"HSE06": 0.4, "DD-r²SCAN": 0.44, "HISS": 0.56, "r²SCAN": 0.24}, "Marcus's_barrier_eV": {"HSE06": 0.25, "DD-r²SCAN": 0.29, "HISS": 0.42, "r²SCAN": 0.14}, "emitted_light_eV": {"HSE06": 0.38, "DD-r²SCAN": 0.39, "HISS": 0.51, "r²SCAN": 0.25}, "its_width_at_0_K_eV": {"HSE06": 0.09, "DD-r²SCAN": 0.1, "HISS": 0.11, "r²SCAN": 0.08}, "absorbed_light_that_frees_the_carrier_eV": {"HSE06": 0.65, "DD-r²SCAN": 0.65, "HISS": 0.82, "r²SCAN": 0.46}, "doubts_on_the_cross_section": "In HSE06 the capture releases over three times its relaxation energy, where one vibration gives far too little, and other routes usually take over. An attractive centre often captures much faster through its hydrogen-like states.", "direct_multiphonon_cross_section_at_300_K_cm²": {"HSE06": 4.8e-18, "DD-r²SCAN": 2.2e-18, "HISS": 6.5e-20, "r²SCAN": 4.9e-16}, "its_range_among_the_hybrids_in_decades": 1.9, "in_HSE06": {"coupling_eV_per_u½Å": 0.021, "coupling_taken_at": "Pt_Si–F_i(0)", "Sommerfeld_factor_at_300_K": 6.9, "coefficient_at_300_K_cm³_per_s": 7.4e-11, "cross_section_cm²": {"150 K": 4.2e-20, "450 K": 6.8e-17}, "its_activation_energy_near_300_K_eV": 0.18}}, "agreement_between_methods": {"the_level_lies": {"in the gap's lower half": "HSE06, DD-r²SCAN, HISS and r²SCAN"}, "the_lower_barrier_on_the_curves_is": {"neither, within 0.05 eV or both too high": "HSE06 and DD-r²SCAN", "the electron's": "HISS"}, "the_electron's_capture_is": {"inverted": "HSE06, DD-r²SCAN, HISS and r²SCAN"}, "the_hole's_capture_is": {"inverted": "HSE06, DD-r²SCAN, HISS and r²SCAN"}, "range_of_λ_among_the_hybrids_as_percent_of_its_mean": 20}, "atoms_in_HSE06": {"orbital_that_takes_the_carrier": "By Löwdin's projections at x = 0.5 and one k-point, which can make like atoms differ, it has 30% on Si3 (mostly p), 11% on Pt1 (mostly d), 8% on Si4 (mostly p) and 8% on Si5 (mostly p), and 9% on the half of the atoms that is furthest from the defect.", "bonds_and_near_distances_that_change_most_Å_from_0_to_-1": ["Si3–Pt1 2.444 → 2.417", "Pt1–Si1 2.531 → 2.508", "Si5–Si10 2.405 → 2.426", "Si5–Pt1 2.349 → 2.328", "Si4–Pt1 2.349 → 2.328", "Si3–Si1 2.266 → 2.245"], "columns": "atom | place at x = 0, in Å from the defect's middle | move to x = 1, in Å | moments at x = 0 and 1, in μB", "nearest_atoms": ["Si1 | 0.17 0.43 0.17 | -0.05 -0.09 -0.05 | 0.03 0.00", "Pt1 | 1.93 -0.03 1.93 | -0.06 -0.05 -0.06 | 0.18 0.00", "F1 | -1.47 -0.34 -1.47 | -0.07 0.09 -0.07 | 0.01 0.00", "Si2 | -2.22 -1.57 -2.22 | 0.00 0.01 0.00 | 0.01 0.00", "Si3 | 0.68 -1.72 0.68 | -0.03 -0.06 -0.03 | 0.22 0.00", "Si4 | 0.77 1.42 3.38 | 0.10 0.01 -0.03 | 0.06 0.00", "Si5 | 3.38 1.41 0.77 | -0.03 0.01 0.10 | 0.06 0.00", "Si6 | 0.87 1.38 -1.88 | 0.00 -0.01 0.02 | 0.00 0.00", "Si7 | -1.88 1.38 0.87 | 0.02 -0.01 0.00 | 0.00 0.00", "Si8 | 3.35 -1.33 3.35 | -0.03 0.01 -0.03 | 0.02 0.00", "Si9 | -3.49 -0.10 -3.50 | -0.01 -0.01 -0.01 | 0.00 0.00", "Si10 | 4.75 -0.05 -0.56 | -0.03 0.02 0.04 | 0.00 0.00"]}, "curves_in_HSE06": {"columns": "x | Q in u½Å | the cell's energy in eV above its own minimum, of Pt_Si–F_i(0) | of Pt_Si–F_i(-1). Brackets mark a point that the curve leaves out, as one charge's electrons are changing their state there or before it, and a dash one that wasn't obtained.", "points": ["-5.01 | -10.41 | 2.595 | –", "-4.42 | -9.19 | 1.960 | –", "-2.09 | -4.35 | 0.442 | (0.974)", "-1.02 | -2.12 | 0.143 | 0.578", "0.00 | 0.00 | 0.000 | 0.147", "0.25 | 0.52 | 0.008 | 0.083", "0.50 | 1.04 | 0.033 | 0.037", "0.75 | 1.56 | 0.074 | 0.009", "1.00 | 2.08 | 0.127 | 0.000", "1.97 | 4.09 | (0.374) | 0.144", "2.97 | 6.18 | – | 0.604", "4.00 | 8.31 | – | 1.398", "5.09 | 10.58 | – | 2.590"]}, "host_crystal": {"primitive_cell_Å": ["0.0000 2.7221 -2.7221", "-2.7221 -2.7221 0.0000", "0.0000 2.7221 2.7221"], "supercell_matrix": [[-3, -6, -3], [-3, 0, 3], [-3, 0, -3]], "nearest_image_Å": 16.3, "means_over_directions_in_HSE06": {"optical_permittivity": 11.22, "static_permittivity": 11.2}, "masses_of_one_band_and_valley_in_HSE06": {"electron": {"density_of_states": 0.32, "harmonic_mean": 0.26}, "hole": {"density_of_states": 0.57, "harmonic_mean": 0.22}}}, "notes_on_the_results": {"notes_with_values_in_HSE06_unless_they_name_another_method": ["This Pt_Si–F_i(0) lies 0.25 eV above the lowest that was found at that charge, and so is metastable. The level between the two charges' lowest states is at 0.75 eV from the valence band's edge.", "In r²SCAN the range of the electron's barrier includes an extension from a point at which two orbitals seem to mix, which tends to be too high."]}, "run_times": ["HSE06 relaxation and search for lower electronic states in our DFT code, 4 runs (217 atoms): 59 to 92 s each on one H100.", "HSE06 in our DFT code: both charges' relaxations, the points of both curves, and the searches for lower electronic states (217 atoms): 592 s on one H100.", "HSE06 relaxation of the perfect supercell, and band edges in the primitive cell, in our DFT code (216 atoms): 22 s on one H200.", "HSE06 electron–phonon couplings with the band edges in our DFT code (217 atoms): 623 s on one H100.", "DD-r²SCAN in our DFT code: both charges' relaxations, the points of both curves, and the searches for lower electronic states (217 atoms): 1,104 s on one H100.", "DD-r²SCAN relaxation of the perfect supercell, and band edges in the primitive cell, in our DFT code (216 atoms): 26 s on one H200.", "HISS in our DFT code: both charges' relaxations, the points of both curves, and the searches for lower electronic states (217 atoms): 626 s on one H100.", "HISS relaxation of the perfect supercell, and band edges in the primitive cell, in our DFT code (216 atoms): 36 s on one H200.", "r²SCAN in our DFT code: both charges' relaxations, the points of both curves, and the searches for lower electronic states (217 atoms): 5,174 s on 32 vCPUs (AMD EPYC 9755).", "r²SCAN relaxation of the perfect supercell, and band edges in the primitive cell, in our DFT code (216 atoms): 57 s on 32 vCPUs (AMD EPYC)."]}